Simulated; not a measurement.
{"formula": "Bi2ZnB2O7", "space_group": "Pba2", "property": "relaxed structure and ground state", "method": {"name": "r²SCAN0", "program": "dft", "in_general": "The crystal is relaxed with density functional theory in a plane-wave PAW code, using r²SCAN0, a hybrid of r²SCAN with a quarter of exact exchange, with spin. DFT starts from a learned potential's guess (PET-MAD or PET-OMat) where that lies near the starting structure, and from the starting structure too where the guess goes far. A few collinear magnetic orders are tried wherever a moment survives, and the relaxation keeps the starting symmetry unless such an order lowers it. All this is at 0 K, for perfectly ordered crystals, without zero-point energy, spin–orbit coupling, a Hubbard U or long-range dispersion forces. Here r²SCAN relaxes each crystal first and searches its magnetic orders. r²SCAN0 then relaxes it again on a coarser k-mesh, and its energy is corrected to the usual mesh by the change that r²SCAN shows between the two. In HSE06, where we tested it, that leaves an error of about 2 meV per atom in an insulator, and up to 20 in a metal. Where both functionals give a crystal no moments and a gap of over 0.15 eV, and r²SCAN shows that the coarser mesh displaces its structure, that is corrected in the same way.", "caveats": ["Spin–orbit coupling, which is left out, may narrow this gap. In our tests on 266 insulators with bismuth, pooled over methods from PBE and r²SCAN to hybrids and G₀W₀, it took 0.45 eV off the gap in the median, and up to 1.7."]}, "values": {"volume_Å3_per_atom": 12.01, "density_g_per_cm3": 7.11, "formation_energy_eV_per_atom": -1.935, "band_gap_eV": 4.73, "least_direct_gap_eV": 4.97, "magnetic_order": "none"}, "structure": {"cell": {"a": 10.777, "b": 10.994, "c": 4.867}, "sites": [["Bi", "4c", 0.0163, 0.1885, 0.0011], ["Bi", "4c", 0.1811, 0.5347, 0], ["Zn", "4c", 0.2409, 0.2606, 0.5092], ["B", "4c", 0.0154, 0.6268, 0.4563], ["B", "4c", 0.1159, 0.9814, 0.4949], ["O", "2a", 0, 0, 0.6185], ["O", "2b", 0, 0.5, 0.37], ["O", "4c", 0.0222, 0.643, 0.7523], ["O", "4c", 0.0854, 0.2986, 0.3302], ["O", "4c", 0.1312, 0.6708, 0.314], ["O", "4c", 0.1358, 0.0274, 0.2424], ["O", "4c", 0.1978, 0.916, 0.6401], ["O", "4c", 0.1992, 0.1748, 0.8424]], "relaxed_in": "r²SCAN0", "starting_structure": "a measured one from the Crystallography Open Database", "before_relaxation": {"space_group": "Pba2", "cell": {"a": 10.823, "b": 11.016, "c": 4.884}, "sites": [["Bi", "4c", 0.0155, 0.1881, 0], ["Bi", "4c", 0.1813, 0.5331, 0.002], ["Zn", "4c", 0.2403, 0.2593, 0.5101], ["B", "4c", 0.0143, 0.626, 0.4534], ["B", "4c", 0.1162, 0.9792, 0.4934], ["O", "2a", 0, 0, 0.6204], ["O", "2b", 0, 0.5, 0.3654], ["O", "4c", 0.0214, 0.6423, 0.7556], ["O", "4c", 0.0863, 0.3003, 0.3263], ["O", "4c", 0.1303, 0.672, 0.3135], ["O", "4c", 0.1362, 0.0229, 0.2442], ["O", "4c", 0.1957, 0.912, 0.6478], ["O", "4c", 0.1997, 0.1749, 0.8457]]}}, "measured": ["Measured at an unlisted temperature: a = 10.823 Å, b = 11.016 Å and c = 4.884 Å (Li et al., Crystal Growth & Design, 2009; COD 4509555). The relaxed volume is 1.0% smaller. In the measured cell, the relaxed fractional coordinates put every atom within 0.06 Å of its measured place."], "notes_on_the_results": {"notes": ["Relaxed Bi₂ZnB₂O₇: space group Pba2, 48 atoms in the primitive cell, 12.01 Å³ per atom, 7.11 g/cm³", "Neighbours: Bi1 has 6 O at 2.12 to 2.79 Å [2 more O at 3.11 to 3.12 Å]. Bi2 has 6 O at 2.15 to 2.68 Å [2 more O at 3.17 to 3.22 Å]. Zn has 4 O (1 at 1.93 and 3 at 1.94 Å) [ZnO₄ tetrahedron, angles 104 to 120°]. B1 has 4 O at 1.45 to 1.51 Å. B2 has 3 O (1 at 1.34, 1 at 1.35 and 1 at 1.40 Å). O1 and O2 have 2 B at 1.40 to 1.47 Å (129 to 147° apart) and 2 Bi at 2.68 to 2.79 Å. O3 and O6 have 1 B at 1.35 to 1.45 Å and 2 Bi at 2.25 to 2.49 Å. O4 has 1 B at 1.49 Å, 1 Zn at 1.94 Å and 1 Bi at 2.14 Å. O5 has 1 B at 1.51 Å, 1 Zn at 1.94 Å (B–O–Zn 122°) and 2 Bi at 2.21 and 2.69 Å. O7 has 1 B at 1.34 Å, 1 Zn at 1.94 Å (B–O–Zn 122°) and 1 Bi at 2.54 Å. O8 has 1 Zn at 1.93 Å and 2 Bi at 2.12 and 2.15 Å. The shortest Bi–B distance is 3.02 Å, Bi–Zn 3.50 Å and Bi–Bi 3.67 Å.", "Formation energy: −1.935 eV per atom, from rhombohedral Bi (space group R-3m), hcp Zn (space group P6_3/mmc), α-rhombohedral B (space group R-3m) and O₂ molecules.", "Magnetism: no moments.", "r²SCAN had relaxed the crystal to 12.18 Å³ per atom.", "Band gap (r²SCAN0): 4.73 eV, indirect, from Γ to the zone-boundary point k = (0, 0, 0.5). The least direct gap is 4.97 eV, at the zone-boundary point k = (0, 0, 0.5). Spin–orbit coupling, which is left out, may narrow this gap. In our tests on 266 insulators with bismuth, pooled over methods from PBE and r²SCAN to hybrids and G₀W₀, it took 0.45 eV off the gap in the median, and up to 1.7. On this structure r²SCAN's gap is 3.00 eV, and its least direct gap is 3.19 eV. Here k is in the reciprocal axes of the conventional cell."]}, "run_times": {"this_calculation": ["The learned potential PET-MAD, first guess at the structure, which DFT may not use (48 atoms): 22 s on 4 vCPUs (AMD EPYC).", "r²SCAN single point, 3 runs (48 atoms): from 24 s to 36 s (both of those: 72 k-points) on 16 vCPUs (Intel Xeon), summing to 90 s.", "r²SCAN single point (48 atoms, 8 k-points): 21 s on 4 vCPUs (Intel Xeon).", "r²SCAN relaxation (48 atoms, 16 k-points, 6 steps): 63 s on 16 vCPUs (Intel Xeon).", "r²SCAN0 relaxation (48 atoms, 8 k-points, 9 steps): 2.3 min on 16 vCPUs (AMD EPYC).", "r²SCAN single point with band energies, 2 runs (48 atoms, 24 k-points): 29 s (bands at 16 k-points) and 41 s (bands at 54 k-points) on 16 vCPUs.", "r²SCAN0 single point (48 atoms, 8 k-points): 75 s on 16 vCPUs (Intel Xeon).", "Together these used 2.0 vCPU-hours."]}}